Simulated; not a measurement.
{"formula": "Y4FeAg", "space_group": "C2/c", "property": "electric field gradients and quadrupole couplings", "method": {"name": "r²SCAN", "program": "dft", "known_error": "In our tests on 74 crystals, none a known magnet or with a U, 83 quadrupole couplings lay typically 10% from the measured ones, but small ones can be far off, and in four salts with nearly degenerate d orbitals Fe's Mössbauer splittings were mostly 1.6 to 3 times too large."}, "notes": ["The gradients are for atoms at rest. Vzz is the tensor's principal value of largest size. A site's number counts its element's sites in the structure's order.", "The gradients are those of the magnetic state, whose order, uneven filling of the orbitals or slight distortion can give a site a gradient or an asymmetry that the structure's symmetry forbids. Where it makes a site's atoms differ, the largest is given.", "The remaining notes are on the crystal's structure and ground state.", "r²SCAN puts the magnetic metals Cr, Fe and Co too low in energy beside many of their compounds, so one that has been made can seem unstable, most of all where that element is among its competing phases.", "r²SCAN can give a metal moments that are too large, or that the real one lacks, and can choose the wrong order."], "caution": "Some of these results are doubtful; see the notes after them.", "values": {"sites": {"Y1": {"Vzz_1e21_V_per_m2": 4.9, "asymmetry": 0.56}, "Y2": {"Vzz_1e21_V_per_m2": -3.27, "asymmetry": 0.62}, "Fe": {"Vzz_1e21_V_per_m2": -2.05, "asymmetry": 0.11}, "Ag": {"Vzz_1e21_V_per_m2": -5.64, "asymmetry": 0.35, "Vzz_axis": "at 63° to its shortest bond (to Y)"}}}, "structure": {"cell": {"a": 8.52, "b": 12.562, "c": 6.171, "beta": 105.17}, "sites": [["Y", "8f", 0.1009, 0.1746, 0.0386], ["Y", "8f", 0.2106, 0.421, 0.4093], ["Fe", "4e", 0, 0.0014, 0.25], ["Ag", "4e", 0, 0.6268, 0.25]], "relaxed_in": "r²SCAN", "starting_structure": "a calculated one from the Alexandria database"}, "ground_state": {"method": "r²SCAN", "program": "dft", "energy_above_hull_meV_per_atom": 95, "magnetic_order": "antiferromagnetic"}, "notes_on_the_results": {"notes": ["By Löwdin's projections, Ag's d orbitals hold 9.75 electrons, and dxy + dx²−y² − (dxz + dyz)/2 − dz² is 0.00, with z along the axis of Vzz. These counts move charge from anions to cations, so they compare only between sites with like neighbours, and to about 0.03 electron. A positive imbalance makes Vzz more positive, but uneven p orbitals, which aren't counted, often outweigh it.", "At Y1, Y2 and Fe, a coarser mesh of k-points may change the gradient by up to a quarter, or by 0.04 × 10²¹ V/m² where it is small."]}, "run_times": {"this_property": ["r²SCAN single point with electric field gradients, 2 runs (24 atoms, spin-polarised): 2.1 min (144 k-points) and 2.8 min (288 k-points) on 16 vCPUs (AMD EPYC).", "r²SCAN single point (24 atoms, 144 k-points, spin-polarised): 2.2 min on 16 vCPUs (AMD EPYC).", "Together these used 1.9 vCPU-hours."]}}